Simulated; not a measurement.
{"formula": "LuAgS2", "space_group": "I4_1/amd", "property": "band gap", "method": {"name": "HSE06, without phonons or spin–orbit coupling, but for the values that name the coupling", "program": "dft", "known_error": "In our tests on 80 compounds of Cu or Ag, HSE06 missed the measured gap by 0.35 eV on average, and was usually too narrow."}, "notes": ["Coordinates of k are in the reciprocal axes of the conventional cell."], "structure": {"origin_choice": 2, "cell": {"a": 5.347, "c": 11.778}, "sites": [["Ag", "4a", 0, 0.75, 0.125], ["Lu", "4b", 0, 0.25, 0.375], ["S", "8e", 0, 0.25, 0.1479]], "relaxed_in": "r²SCAN", "starting_structure": "a calculated one from the Materials Project"}, "values": {"band_gap_eV": 1.75, "gap_type": "indirect", "valence_top_at": "zone-boundary point k = (0.5, 0.5, 0)", "conduction_bottom_at": "Γ", "least_direct_gap_eV": 3.5, "least_direct_gap_at": "Γ", "band_gap_with_spin_orbit_eV": 1.74}, "ground_state": {"method": "r²SCAN", "program": "dft", "energy_above_hull_meV_per_atom": 25, "band_gap_eV": 1.18, "magnetic_order": "none"}, "notes_on_the_results": {"notes": ["The gap with spin–orbit coupling is HSE06's, less the 0.01 eV that the coupling takes from the gap in r²SCAN on this structure.", "The remaining notes are on the crystal's structure and ground state.", "The crystal lies 25 meV per atom above another structure of this formula, one built by analogy in space group Pnma."]}, "run_times": {"this_property": ["HSE06 single point with band energies (8 atoms, 5×5×5 k-mesh, bands at 5 k-points): 25 s on 16 vCPUs (AMD EPYC).", "r²SCAN+SOC single point with band energies (8 atoms, 75 k-points, with a search for the band edges over many further k-points): 10 s on 16 vCPUs (AMD EPYC).", "Together these used 9.3 vCPU-minutes.", "Of these, the runs added for a study of the band edges with spin–orbit coupling (methods run: r²SCAN+SOC) used 2.7 vCPU-minutes.", "A calculation may also rest on runs that weren't added for it."]}}